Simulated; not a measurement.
{"formula": "CsBa2PaS5", "space_group": "Immm", "property": "refractive index and optical absorption", "method": {"name": "r²SCAN+rVV10 by independent particles, moved to HSE06's gap, without excitons, local fields, phonons or spin–orbit coupling", "program": "dft", "known_error": "In our tests on 54 crystals with direct gaps over 1.2 eV, it missed the refractive index measured below the gap by 3% on average, while Abbe numbers were about a quarter too high, and absorption near the edge was often only half the measured."}, "notes": ["If p, d or f levels of Pa form a band edge, spin–orbit coupling mixes them, which can brighten a weak or forbidden transition, though not one that parity forbids, and can shrink the spread between polarisations. r²SCAN+rVV10 misplaces the f levels of Pa, so the transitions from or to them are unreliable.", "The onsets share the error of HSE06's gap. In our three tests on gaps that end in an empty f level, HSE06 without spin–orbit coupling lay 0 to 1.1 eV above the measured optical gap.", "Coordinates of k are in the reciprocal axes of the conventional cell.", "The remaining notes are on the crystal's structure and ground state.", "Few compounds of Pa have been made, so a missing competing phase is likelier than usual.", "The gap in r²SCAN+rVV10 is typically 20 to 30% too narrow, by our tests.", "With spin–orbit coupling a gap in r²SCAN+rVV10 is usually too narrow, so it needn't be nearer the real one than the gap without."], "caution": "Some of these results are doubtful; see the notes after them.", "structure": {"cell": {"a": 5.199, "b": 7.716, "c": 14.744}, "sites": [["Cs", "2a", 0, 0, 0], ["Ba", "4j", 0.5, 0, 0.2864], ["Pa", "2c", 0.5, 0.5, 0], ["S", "2d", 0.5, 0, 0.5], ["S", "8l", 0, 0.2288, 0.3674]], "relaxed_in": "r²SCAN+rVV10", "starting_structure": "a calculated one from the Alexandria database"}, "values": {"refractive_index_at_long_wavelengths": 2.2, "electronic_permittivity": 4.85, "refractive_index_at_589_nm": 2.36, "refractive_index_at_589_nm_by_polarisation": {"along a": 2.35, "along b": 2.3, "along c": 2.41}, "birefringence_at_long_wavelengths": 0.093, "birefringence_at_589_nm": 0.104, "abbe_number": null, "onset_of_direct_absorption_at_1_per_μm_eV": 2.77, "onset_above_band_gap_eV": 0.17, "onset_of_direct_absorption_at_10_per_μm_eV": 3.12, "direct_absorption_at_589_nm_per_μm": 0, "efficiency_of_an_ideal_solar_cell_0.5_μm_thick_by_direct_absorption_percent": 7.4}, "ground_state": {"method": "r²SCAN+rVV10", "program": "dft", "energy_above_hull_meV_per_atom": 1, "magnetic_order": "none"}, "notes_on_the_results": {"notes": ["Every transition is moved up by 0.76 eV, which makes the least direct gap 2.65 eV, as in HSE06. The band gap in HSE06 is 2.59 eV, and without phonons nothing is absorbed between the two.", "The transition across r²SCAN+rVV10's least direct gap, at the zone-boundary point k = (0.5, 0, 0.5), is weak: its Kane energy 2|p|²/m is 0.04 eV, as a mean over polarisations (0.00 along a, 0.12 along b and 0.00 along c). The first transition at that point whose mean Kane energy is 1 eV or more lies 2.88 eV higher.", "Some polarisation reaches 1 per μm at 2.75 eV, and at 2.88 eV all of them do, a spread of 0.13 eV. By axis, it is first reached at 2.76 eV along a, 2.75 eV along b and 2.88 eV along c.", "Up to 10 eV, the mean ε₂, smoothed by 0.1 eV, has peaks of 4.0 at 3.6 eV, 7.4 at 5.7 eV and 5.4 at 8.2 eV.", "The mean index rises by 0.1680 from 656 to 486 nm, for an Abbe number of 8.1, which doesn't count, since the crystal absorbs at or near those wavelengths.", "Sunlight (AM1.5G) offers 5.1 mA/cm² above the band gap of 2.59 eV, of which a film 500 nm thick on a mirror, with no reflection at its front, absorbs 3.5 by direct transitions. With only the radiative loss of a perfect absorber with that gap, a film's efficiency would be 7.4%.", "Spin–orbit coupling, which is left out, narrows the least direct gap by 0.13 eV, and may move the onsets by as much."]}, "run_times": {"this_property": ["HSE06 single point with band energies (9 atoms, 45 k-points, bands at 8 k-points): 1.9 min on 16 vCPUs (AMD EPYC).", "r²SCAN+rVV10 single point with independent-particle optics (9 atoms, 72 k-points, 36-point k-mesh for the optics, 110 bands, k·p interpolation between the k-points): 60 s on 4 vCPUs (AMD EPYC).", "r²SCAN+rVV10 single point with independent-particle optics (9 atoms, 72 k-points, 1 k-point for the optics, 41 empty bands): 42 s on 4 vCPUs (AMD EPYC).", "Together these used 37 vCPU-minutes."]}}